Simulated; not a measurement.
{"formula": "BaLa2Ti3O10", "space_group": "P2_1/m", "property": "relaxed structure and formation energy", "method": {"name": "r²SCAN", "program": "dft", "known_error": "On oxides and halides in our tests, it missed measured formation enthalpies by 0.07 eV per atom and volumes by 1% on average. Its competing phases and elements may have used any of our builds. Put on one zero, their energies agreed within 0.13 meV per atom in nine of ten, but about one magnetic run in fifty ended in another state."}, "notes": ["A learned potential took the relaxation's first steps, and DFT finished it. No distortion of lower symmetry was looked for, except any that an order of spins or orbitals brings, so the crystal may be unstable against one.", "The hull is built from a list of measured and predicted phases of these elements, in the same method. Most of those were relaxed by a learned potential and then loosely by DFT, which in a few left the potential's cell as it was.", "In our tests the cohesive energies of 22 transition metals missed by 0.4 eV per atom on average, and a compound carries its elements' errors in proportion.", "A label such as Ba1 counts that element's sites, in the structure's order.", "The formation energy is relative to bcc Ba, double hcp La, ω-Ti (lower in r²SCAN than its usual form) and O₂ molecules.", "The gap in r²SCAN is typically 20 to 30% too narrow, by our tests."], "caution": "Some of these results are doubtful; see the notes after them.", "values": {"formation_energy_eV_per_atom": -3.571, "energy_above_hull_meV_per_atom": 0, "cohesive_energy_eV_per_atom": 6.84, "band_gap_eV": 2.81, "density_g_per_cm3": 5.59, "volume_Å3_per_atom": 13.35, "magnetic_order": "none", "dimensions_of_bonding": 3, "is_polar": false, "nearest_neighbours_Å": {"Ti–O": 1.75, "La–O": 2.42, "Ba–O": 2.68}, "neighbours": {"Ba1": "6 O (2 at 2.68, 2 at 2.69 and 2 at 2.74 Å) [distorted BaO₆ trigonal prism; 3 more O at 3.34 to 3.43 Å]", "Ba2": "7 O (6 at 2.68 to 2.75 and 1 at 3.44 Å) [3 more O at 3.57 to 3.68 Å]", "La1": "10 O at 2.48 to 2.96 Å [2 more O at 3.22 Å]", "La2": "12 O at 2.49 to 3.16 Å [distorted LaO₁₂ cuboctahedron]", "La3": "11 O at 2.42 to 3.02 Å [1 more O at 3.24 Å]", "La4": "11 O (10 at 2.52 to 2.74 and 1 at 3.20 Å) [1 more O at 3.40 Å]", "Ti1 and Ti2": "6 O at 1.91 to 1.98 Å [TiO₆ octahedron]", "Ti3 and Ti4": "6 O (5 at 1.75 to 2.00 and 1 at 2.34 Å) [TiO₆ octahedron, uneven bonds, angles 77 to 106°]", "O1 and O10": "2 Ti at 1.96 to 1.98 Å (154 to 155° apart) and 4 La (2 at 2.58 to 2.69 and 2 at 3.16 to 3.24 Å)", "O2, O3, O6, O9 and O11": "2 Ti at 1.95 to 2.00 Å (145 to 158° apart) and 2 La at 2.42 to 2.59 Å", "O4": "2 Ti at 1.97 Å (152° apart) and 3 La (1 at 2.50, 1 at 2.85 and 1 at 3.02 Å)", "O5": "2 Ti at 1.93 Å (170° apart), 2 La at 2.65 and 2.75 Å and 1 Ba at 3.44 Å", "O7": "2 Ti at 1.91 and 2.34 Å (176° apart) and 4 La at 2.63 to 2.80 Å", "O8 and O12": "1 Ti at 1.75 to 1.76 Å and 3 Ba at 2.68 to 2.75 Å", "O13": "2 Ti at 1.92 and 2.34 Å and 4 La (2 at 2.55 to 2.56 and 2 at 2.93 to 2.96 Å)"}, "shortest_distances_of_other_pairs_Å": {"La–Ti": 3.4, "Ba–Ti": 3.63, "La–La": 3.79, "Ti–Ti": 3.81, "Ba–Ba": 3.84}, "lowest_mixture_of_other_formulas": [{"formula": "La2Ti2O7", "space_group": "P2_1", "share_of_atoms": 0.688, "formation_energy_eV_per_atom": -3.639, "structure_is_from": "the Materials Project"}, {"formula": "BaTiO3", "space_group": "R3m", "share_of_atoms": 0.312, "formation_energy_eV_per_atom": -3.408, "structure_is_from": "the Materials Project"}], "energy_above_that_mixture_meV_per_atom": -4}, "measured": ["Measured on BaLa2Ti3O10 (C222): band gap 3.33 eV (powder, diffuse reflectance)."], "structure": {"cell": {"a": 7.741, "b": 7.65, "c": 14.549, "beta": 97.55}, "sites": [["Ba", "2e", 0.132, 0.25, 0.5384], ["Ba", "2e", 0.6329, 0.25, 0.521], ["La", "2e", 0.204, 0.25, 0.8488], ["La", "2e", 0.2892, 0.25, 0.1499], ["La", "2e", 0.7144, 0.25, 0.8514], ["La", "2e", 0.7879, 0.25, 0.1527], ["Ti", "2a", 0, 0, 0], ["Ti", "2b", 0.5, 0, 0], ["Ti", "4f", 0.0767, 0.0007, 0.295], ["Ti", "4f", 0.4278, 0.001, 0.707], ["O", "2e", 0.0586, 0.25, 0.0042], ["O", "2e", 0.0636, 0.25, 0.2657], ["O", "2e", 0.4408, 0.25, 0.7489], ["O", "2e", 0.4424, 0.25, 0.9823], ["O", "2e", 0.5775, 0.25, 0.2823], ["O", "2e", 0.9249, 0.25, 0.7328], ["O", "4f", 0.0285, 0.506, 0.1325], ["O", "4f", 0.1098, 0.515, 0.4162], ["O", "4f", 0.182, 0.0093, 0.7318], ["O", "4f", 0.2508, 0.5556, 0.0023], ["O", "4f", 0.3163, 0.0029, 0.2622], ["O", "4f", 0.403, 0.0365, 0.5868], ["O", "4f", 0.4656, 0.5338, 0.8679]], "relaxed_in": "r²SCAN", "before_relaxation": {"source": "a guess, made by putting other elements into another crystal's structure, and relaxing or resizing it with learned potentials", "space_group": "P2_1/m", "cell": {"a": 7.736, "b": 7.64, "c": 14.572, "beta": 97.54}, "sites": [["Ba", "2e", 0.1319, 0.25, 0.5396], ["Ba", "2e", 0.6329, 0.25, 0.5198], ["La", "2e", 0.2027, 0.25, 0.8494], ["La", "2e", 0.2899, 0.25, 0.1497], ["La", "2e", 0.7166, 0.25, 0.8522], ["La", "2e", 0.7879, 0.25, 0.1519], ["Ti", "2a", 0, 0, 0], ["Ti", "2b", 0.5, 0, 0], ["Ti", "4f", 0.077, 0.001, 0.2951], ["Ti", "4f", 0.4281, 0.0014, 0.7078], ["O", "2e", 0.0586, 0.25, 0.0051], ["O", "2e", 0.0651, 0.25, 0.2646], ["O", "2e", 0.4405, 0.25, 0.7515], ["O", "2e", 0.4433, 0.25, 0.9807], ["O", "2e", 0.5746, 0.25, 0.282], ["O", "2e", 0.9271, 0.25, 0.7323], ["O", "4f", 0.0269, 0.5082, 0.1322], ["O", "4f", 0.111, 0.5132, 0.4161], ["O", "4f", 0.1825, 0.0078, 0.7323], ["O", "4f", 0.2507, 0.5554, 0.0024], ["O", "4f", 0.3153, 0.0008, 0.2606], ["O", "4f", 0.404, 0.0367, 0.5879], ["O", "4f", 0.4659, 0.5384, 0.8686]]}}, "notes_on_the_results": {"notes": ["Through its 6 O, Ba1 shares edges with 6 Ba, and corners with 6 Ti. Through its 7 O, Ba2 shares edges with 6 Ba and 2 Ti, and corners with 2 La and 4 Ti. Through its 10 to 12 O, each La shares faces with 4 La and 4 to 8 Ti, edges with 1 La and 0 to 4 Ti, and corners with 0 to 1 Ba and 5 to 7 La. Through their 6 O, Ti1 and Ti2 each share faces with 4 La, edges with 4 La, and corners with 6 Ti (Ti–O–Ti 152 to 176°). Through its 6 O, Ti3 shares faces with 4 La, and corners with 3 Ba and 5 Ti (Ti–O–Ti 153 to 176°). Through its 6 O, Ti4 shares faces with 4 La, an edge with 1 Ba, and corners with 2 Ba and 5 Ti (Ti–O–Ti 145 to 170°).", "Another structure of this formula, one from the Materials Project in space group Cmcm, lies 4 meV per atom above the crystal, which counts as a tie, and has nearly the same volume.", "The relaxed crystal is itself among the listed phases, one built by analogy with a form of BaNd₂Ti₃O₁₀.", "No moments survive from a start with parallel spins.", "Whether the band gap is direct is left open, since the calculated cell is nearly 2 copies of a smaller one, whose bands it folds together."]}, "run_times": {"relaxation_and_ground_state": ["The learned potential PET-MAD, first guess at the structure, which DFT may not use (64 atoms): 17 s on 4 vCPUs (AMD EPYC).", "r²SCAN single point, 2 runs (64 atoms): 29 s (48 k-points) and 36 s (12 k-points, spin-polarised) on 16 vCPUs (Intel Xeon).", "r²SCAN relaxation (64 atoms, 12 k-points, 7 steps): 50 s on 16 vCPUs (Intel Xeon).", "r²SCAN single point with band energies, 2 runs (64 atoms, 12 k-points): 23 s (bands at 10 k-points) and 59 s (bands at 59 k-points) on 16 vCPUs (Intel Xeon).", "Together these used 54 vCPU-minutes."]}}